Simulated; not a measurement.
{"formula": "K2NdErSe4", "space_group": "P2/m", "property": "effective masses", "method": {"name": "r²SCAN+rVV10 without spin–orbit coupling or phonons, as the bare bands' conductivity masses, averaged over each edge's carriers at 300 K", "program": "Our DFT code and BoltzTraP2 26.3.1", "known_error": "We have no test with 4f electrons in the core, and in our tests against HSE06 with spin–orbit coupling, r²SCAN's mean masses were 8% off for the electrons of 12 semiconductors and 13% off for the holes of nine, which were mostly too light."}, "notes": ["A carrier's mass is the harmonic mean over directions.", "The distance to the next band is the least at one k-point, among the states within 0.1 eV of the edge.", "Real 4f levels, which are left out, can lie within the gap, and then take the place of a band edge.", "Coordinates of k are in the reciprocal axes of the conventional cell.", "The remaining notes are on the crystal's structure and ground state.", "Nd and Er are calculated as trivalent, with their 4f electrons held in the core, so those moments and levels are left out. Their PAW files are pslibrary's, regenerated with an added f projector that was set by agreement with VASP.", "The gap in r²SCAN+rVV10 is usually too narrow, but the 4f levels that are left out, above all Pr's and Tb's, can really lie inside a wide gap, and make the real one narrower still."], "values": {"electron_mass_mₑ": 0.55, "electron_masses_by_direction_mₑ": {"along b": 0.44, "at 6° from a": 0.53, "at 6° from the normal to the ab plane": 0.79}, "electron_density_of_states_mass_mₑ": 0.99, "effective_density_of_conduction_states_at_300_K_per_cm3": 2.5e+19, "conduction_bottom_at": "zone-boundary point k = (0.5, 0.5, −0.5)", "distance_to_the_next_conduction_band_eV": 0.04, "hole_mass_mₑ": 0.72, "hole_masses_by_direction_mₑ": {"along a": 0.53, "along b": 0.53, "normal to the ab plane": 2.8}, "hole_density_of_states_mass_mₑ": 1.3, "effective_density_of_valence_states_at_300_K_per_cm3": 3.9e+19, "valence_top_at": "Γ", "distance_to_the_next_valence_band_eV": 0.0}, "structure": {"cell": {"a": 7.317, "b": 4.22, "c": 7.945, "beta": 107.85}, "sites": [["K", "1a", 0, 0, 0], ["K", "1e", 0.5, 0.5, 0], ["Nd", "1f", 0, 0.5, 0.5], ["Er", "1g", 0.5, 0, 0.5], ["Se", "2m", 0.2471, 0, 0.7122], ["Se", "2n", 0.2732, 0.5, 0.2924]], "relaxed_in": "r²SCAN+rVV10", "starting_structure": "a calculated one from the Alexandria database"}, "ground_state": {"method": "r²SCAN+rVV10", "program": "our DFT code", "energy_above_hull_meV_per_atom": 7, "magnetic_order_without_4f_moments": "none"}, "notes_on_the_results": {"notes": ["The conduction band comes within 0.02 eV of its bottom at Γ too.", "Two bands meet at the valence top, to within 5 meV."]}, "run_times": {"this_property": ["Our DFT code, r²SCAN+rVV10 single point with band energies (8 atoms, 36 k-points, bands at 72 k-points): 29 s on 4 vCPUs (Intel Xeon).", "Our DFT code, r²SCAN+rVV10 single point with band energies, 4 runs (8 atoms, 36 k-points): from 6 s (bands at 271 k-points) to 17 s (bands at 264 k-points) on 16 vCPUs, summing to 53 s.", "BoltzTraP2, band interpolation and Boltzmann transport (8 atoms, 5 bands, 579 irreducible k-points): 7 s on 4 vCPUs (Intel Xeon).", "Together these used 17 vCPU-minutes."]}}